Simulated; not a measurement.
{"series": "Joins of Ru(0001) and Mo(110)", "what_changes": "the share of the two first planes' atoms that have changed places", "about": "These values are gathered from the members' own records, and the series may have further members that aren't given here. A pair of members is compared in the methods that have both. The methods disagree on it if two put it in opposite orders, each by more than any stated margin, and it's otherwise too close to tell if one is within that margin. Signs are counted likewise. A percentage is null where the mean size is within the margin. Agreement between methods doesn't show that they're right.", "quantities": [{"quantity": "the specific resistance at 300 K, in fΩ m²", "methods_and_checks": ["Landauer transmission at zero bias between perfect leads, by plane-wave DFT, with every method on one structure. The value is 1/G − (1/G₁ + 1/G₂)/2, where G₁ and G₂ are the ballistic conductances of the two leads alone. This method missed its lab check. On sharp joins of 27 pairs of elemental metals, the main method differed from the resistances measured in cold, mostly sputtered multilayers by a factor of 1.8 on average, with 16 too high, and several off by over threefold. A magnet counted by a quarter of the sum of its two spins' resistances. Without the 4 pairs that mix most in those samples the mean factor was 1.6. Where two pairs' measurements differ by over 75%, it ordered them rightly 83% of the time. Through a layer of h-BN it was many orders of magnitude under the one measurement, whose transferred sheet may not have been in clean contact. We found no usable measurement for a conducting liner, a residue or a compound's join."], "members": [{"member": "none", "note": "15:14 cells of Ru:Mo, with their closest rows 11° apart and strains of up to 1.4%.", "r²SCAN": 0.821, "PBEsol": 0.791, "LAK": 0.862}, {"member": "about 25%", "note": "15:14 cells of Ru:Mo, with their closest rows 11° apart and strains of up to 1.4%. Other samples, in r²SCAN: 0.816 (0.05 J/m² higher) and 0.811 (0.10 J/m² higher).", "r²SCAN": 0.788, "PBEsol": 0.766, "LAK": 0.822}, {"member": "about 50%", "note": "15:14 cells of Ru:Mo, with their closest rows 11° apart and strains of up to 1.4%. Other samples, in r²SCAN: 0.887 (0.05 J/m² higher) and 0.881 (0.12 J/m² higher).", "r²SCAN": 0.912, "PBEsol": 0.879, "LAK": 0.959}], "agreement": {"margin": 0.02, "all methods": {"on_each_member's_sign": {"agree": 3, "disagree": 0}, "on_each_pair's_order": {"agree": 3, "disagree": 0}}, "PBEsol against r²SCAN": {"on_each_member's_sign": {"agree": 3, "disagree": 0}, "on_each_pair's_order": {"agree": 3, "disagree": 0}, "mean_difference": -0.0283, "mean_absolute_difference_as_percent_of_the_mean_size": 3.4, "mean_absolute_difference_in_changes_between_members_as_percent_of_their_mean_size": 8.9}, "LAK against r²SCAN": {"on_each_member's_sign": {"agree": 3, "disagree": 0}, "on_each_pair's_order": {"agree": 3, "disagree": 0}, "mean_difference": 0.0407, "mean_absolute_difference_as_percent_of_the_mean_size": 4.8, "mean_absolute_difference_in_changes_between_members_as_percent_of_their_mean_size": 10.5}}}, {"quantity": "the work of adhesion (the least, where several interfaces were parted), in J/m²", "methods_and_checks": ["Plane-wave DFT, at 0 K, with the other methods as single points. Works of adhesion missed our lab check, on 12 similar pairs, nearly all with Cu. Clean cells at 0 K differed from the measurements, most of which were made hot, by 99% of their size on average (10 too high)."], "members": [{"member": "none", "note": "15:14 cells of Ru:Mo, with their closest rows 11° apart and strains of up to 1.4%.", "r²SCAN": 5.0, "PBEsol": 5.27, "RPBE": 4.26}, {"member": "about 25%", "note": "15:14 cells of Ru:Mo, with their closest rows 11° apart and strains of up to 1.4%.", "r²SCAN": 4.96, "PBEsol": 5.21, "RPBE": 4.22}, {"member": "about 50%", "note": "15:14 cells of Ru:Mo, with their closest rows 11° apart and strains of up to 1.4%.", "r²SCAN": 4.91, "PBEsol": 5.15, "RPBE": 4.17}], "agreement": {"margin": 0.05, "all methods": {"on_each_member's_sign": {"agree": 3, "disagree": 0}, "on_each_pair's_order": {"agree": 1, "disagree": 0, "too_close_to_tell": 2}}, "PBEsol against r²SCAN": {"on_each_member's_sign": {"agree": 3, "disagree": 0}, "on_each_pair's_order": {"agree": 1, "disagree": 0, "too_close_to_tell": 2}, "mean_difference": 0.253, "mean_absolute_difference_as_percent_of_the_mean_size": 5.1, "mean_absolute_difference_in_changes_between_members_as_percent_of_their_mean_size": 33.3}, "RPBE against r²SCAN": {"on_each_member's_sign": {"agree": 3, "disagree": 0}, "on_each_pair's_order": {"agree": 1, "disagree": 0, "too_close_to_tell": 2}, "mean_difference": -0.74, "mean_absolute_difference_as_percent_of_the_mean_size": 14.9, "mean_absolute_difference_in_changes_between_members_as_percent_of_their_mean_size": 0.0}}}]}